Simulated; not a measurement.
{"formula": "Y3HfPd12", "space_group": "P4/mmm", "property": "optical response and colour of a metal", "method": {"name": "r²SCAN", "program": "dft", "known_error": "In our tests on 21 metals, its reflectance near 633 nm missed the measured one by 4 percentage points in the median, but by 19 to 28 in copper, TiN and AuAl₂, and in an earlier test by 38 in VN."}, "notes": ["The spectrum is that of independent particles, without local fields or spin–orbit coupling. The free electrons' damping isn't calculated, but taken as 0.1 eV. The transitions between bands are smeared by 0.1 eV, and their lifetimes, which would smooth peaks and dips, are left out.", "A reflectance is a flat surface's at normal incidence, and the colour is that of its mirror reflection in daylight. They and ε are means over polarisations. The film is free-standing and has that mean ε, and the sunlight is AM1.5G. The sphere is far smaller than the wavelength, and a value for a range is a mean over photon energy.", "The lowest plasmon is taken as the first energy at which ε₁ rises through zero with an ε₂ under 2, or under 5 if that zero is sharp. The strongest peak of energy loss can lie far higher. Over 8 eV ε₁ often grazes zero, so the plasmon can be many eV wide, and another zero could have counted. Its energy hasn't been tested against measurement."], "values": {"unscreened_plasma_energy_of_free_electrons_eV": 3.96, "polarisation_of_plasmon_and_onset": "none, as they are those of the mean ε", "lowest_plasmon_eV": 9.53, "interband_onset_eV": null, "reflectance_percent": {"450 nm": 60, "550 nm": 54, "633 nm": 51, "650 nm": 50}, "permittivity_at_633_nm": {"ε1": 24, "ε2": 20}, "interband_ε2": {"0.5 eV": 16, "0.75 eV": 6.0, "1 eV": 7.9, "1.25 eV": 6.1, "1.5 eV": 5.3, "2 eV": 21, "3 eV": 23, "5 eV": 10}, "colour_CIELAB": {"L*": 78, "a*": -1, "b*": -6, "C*": 6}, "sunlight_absorbed_by_an_opaque_piece_percent": 50, "daylight_through_a_10_nm_film_percent": 15, "width_of_hyperbolic_range_eV": 0.0, "absorption_of_a_small_sphere_in_water_um2_per_um3": {"400 to 700 nm": 7.4, "700 to 1350 nm": 4.3}, "mean_interband_ε2_from_800_to_2500_nm": 7.2}, "structure": {"cell": {"a": 4.063, "c": 16.28}, "sites": [["Y", "1a", 0, 0, 0], ["Y", "2g", 0, 0, 0.2523], ["Hf", "1b", 0, 0, 0.5], ["Pd", "1c", 0.5, 0.5, 0], ["Pd", "1d", 0.5, 0.5, 0.5], ["Pd", "2h", 0.5, 0.5, 0.2548], ["Pd", "4i", 0, 0.5, 0.1271], ["Pd", "4i", 0, 0.5, 0.3827]], "relaxed_in": "r²SCAN", "starting_structure": "a calculated one from the Alexandria database"}, "ground_state": {"method": "r²SCAN", "program": "dft", "energy_above_hull_meV_per_atom": 1, "magnetic_order": "none"}, "notes_on_the_results": {"notes": ["The free electrons' plasma energy is 3.96 eV (4.0 across c and 3.9 along c). The mean ε₁ first rises through zero at 0.91 eV, but with an ε₂ of 7.3 that is too damped to count as a plasmon. The lowest zero that is sharp, or has little loss, is the plasmon at 9.53 eV.", "Up to 8 eV, the mean ε₂ of the transitions between bands has local peaks of 9.6 at 1.1 eV and 32 at 2.6 eV. It is already over 1 at 0.3 eV, the lowest energy that is looked at, so no onset is given. A clear window, in which it stays under 1 just above the plasmon, is looked for only where the plasmon lies under 5 eV.", "Between 0.5 and 5 eV, a small sphere of it in water absorbs with its most prominent peak at 0.87 eV, where its cross-section for each volume is 13 μm² per μm³ and ε is −3.3 + 5.8i for the polarisation that absorbs most. By 5 eV that cross-section has risen further, to 54. The sphere's plasmon needs ε₁ near −3.5 and a small ε₂.", "From 3.77 eV to 4.11 eV, ε₁ is negative for one polarisation and positive for another, and that is the widest of several such stretches. But to count as hyperbolic it has to be larger in size than ε₂ in both, and no such range is 0.05 eV wide. Within that stretch it comes nearest at 4.05 eV, where ε is −0.64 + 13i across c and 0.74 + 15i along c."]}, "run_times": {"this_property": ["r²SCAN single point with independent-particle optics (16 atoms, 256 k-points, 128-point k-mesh for the optics, 299 bands, k·p interpolation between the k-points): 2.8 min on 4 vCPUs (AMD EPYC)."]}}